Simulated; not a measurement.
{"formula": "Zr5Sn3B", "space_group": "P6_3/mcm", "property": "surface energy and work function", "of": {"face": "(0 0 0 1)", "terminations": ["ZrB (out of Zr2B), with Zr3Sn3 at 1.46 Å beneath it as cut", "Zr (out of Zr2B), with Zr3Sn3 at 1.46 Å beneath it as cut"]}, "method": {"name": "r²SCAN on a slab", "program": "dft", "known_error": "In our r²SCAN tests, work functions were 0.2 eV too low on average and up to 0.7 (37 faces of 16 crystals), and five elements' mean surface energies within 21% of measurement; compounds' are untested."}, "notes": ["The surface stress is rough: in our test on one face of a metal, it went from 0.8 to 1.9 N/m with the mesh and the thickness.", "The cut shares one plane's atoms unevenly between the two sides, and a face that ends in a whole plane can have very different values.", "The cut breaks 22.1 Zr–Zr (2.91 to 3.68 Å), 18.9 Zr–Sn (2.99 to 3.25 Å), 4.7 Sn–Sn (3.39 Å) and 4.7 Zr–B (2.44 Å) bonds per nm², for the two new faces together.", "The slab's two sides differ, so its energy and stress are their means, and any pair of numbers is in the order of the terminations.", "The slab is bare and stoichiometric. A learned potential (PET-OMat) chose its cut and starting positions, from which r²SCAN relaxed it, with its middle held. A reconstruction may have been missed, and no other thickness was tried.", "The values leave out spin–orbit coupling."], "values": {"mean_surface_energy_J_per_m2": 1.67, "work_function_eV": [3.37, 3.29], "mean_tensile_surface_stress_averaged_over_directions_N_per_m": 1.1, "outer_atoms_move_out_from_slab_middle_A": [{"Zr": -0.09, "B": -1.0}, {"Zr": -0.12}]}, "structure": {"cell": {"a": 8.552, "c": 5.829}, "sites": [["Zr", "4d", "1/3", "2/3", 0], ["Zr", "6g", 0.2295, 0, 0.25], ["Sn", "6g", 0.6013, 0, 0.25], ["B", "2b", 0, 0, 0]], "relaxed_in": "r²SCAN", "starting_structure": "a calculated one from the Materials Project", "slab": {"atoms": 36, "thickness_A": 11.7, "surface_cell": {"a": 8.55, "b": 8.55, "gamma": 120.0}}}, "ground_state": {"method": "r²SCAN", "program": "dft", "energy_above_hull_meV_per_atom": 0, "magnetic_order": "none"}, "notes_on_the_results": {"notes": ["Relaxing forms new B–B bonds of 1.81 Å.", "Another cut of this face gives 1.71 J/m², as the mean of its two sides.", "Another cut of this face gives 1.65 J/m²."]}, "run_times": {"this_property": ["The learned potential PET-OMat, first guess at the structure, which DFT may not use (18 atoms): 8 s on 4 vCPUs (Intel Xeon).", "The learned potential PET-OMat, screening and relaxations of candidate slabs, 3 runs (at most 112 atoms): from 69 s (1 face) to 2.7 min (12 faces) on 16 vCPUs, summing to 5.2 min.", "r²SCAN relaxation in a fixed cell (36 atoms, 35 k-points, cell with vacuum, 4 steps): 26 s on 16 vCPUs (AMD EPYC).", "r²SCAN single point, 3 runs: from 66 s (18 atoms, 640 k-points) to 2.8 min (18 atoms, 630 k-points) on 4 vCPUs, summing to 5.3 min.", "r²SCAN single point (36 atoms, 336 k-points): 3.3 min on 16 vCPUs (AMD EPYC).", "r²SCAN relaxation in a fixed cell, 4 runs (cell with vacuum): from 28 s (36 atoms, 25 k-points, 5 steps) to 2.2 min (72 atoms, 15 k-points, 6 steps) on 16 vCPUs (AMD EPYC), summing to 4.2 min.", "r²SCAN single point, 5 runs: from 18 s (18 atoms, 588 k-points) to 2.6 min (72 atoms, 28 k-points, cell with vacuum) on 16 vCPUs, summing to 5.0 min.", "Together these used 5.2 vCPU-hours.", "These runs were for 5 cuts of its faces together."]}}